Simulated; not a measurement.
{"film": "amorphous In–Zn oxide (In:Zn = 1:5)", "defect": "one added H", "method": "Plane-wave PAW DFT in VASP 6.6.1, with the potentials In_d, Ga_d_GW, Zn, O and H, at 450 eV, in a periodic amorphous cell of about 72 metal atoms, made self-consistent at the one k-point (¼, ¼, ¼). Each run begins with a rough one in PBEsol, which in a charged cell gives a BRMIX warning, as it starts from neutral atoms. Every run is a single point at a structure that r²SCAN relaxed in our DFT code, in a cell that a learned potential had quenched. A defect's structure is a minimum from a search about one site. It needn't be the lowest there, nor its charge the stable one. The cell has one defect for about 100 O, and a uniform background cancels any charge. Its O are matched to the perfect film's by the least movement, which also names any vacant site, and a distance from the defect is from the nearest of that site and its H. r²SCAN and LAK are meta-GGAs, and HSE06 is a screened hybrid. A quadrupole coupling, as NMR sees it, is C_Q = eQV_zz/h, where V_zz is the largest principal value in size of the electric field gradient at the nucleus, with the atoms at rest and no spin. η is that tensor's asymmetry, from 0 to 1, and near 1 the sign of C_Q means little. Q is 2.85783 for ²H, −25.58 for ¹⁷O, 772 for ¹¹⁵In, 107 for ⁷¹Ga and 122 for ⁶⁷Zn, in mb (Pyykkö, Mol. Phys. 116, 1328, 2018), the last good to 8%. The cores are frozen, so their polarisation is left out. The atoms described are any H, any hydroxyl's O, the nearest metal to any H on metal and, where electrons are trapped, the nearby metal or pair of metals whose spheres gain most s electrons in r²SCAN. Beside an H, those must also match the metals that hold the electrons in our DFT code. If that leaves no O or no metal, the most changed one is added, which is that within 4 Å whose 1s level the defect moves most, up or down. In, Ga and Zn count as bonded to O within 2.65, 2.35 and 2.5 Å, and to H within 2.45, 2.2 and 2.25, and H to O within 1.3.", "film's_making": "The film is modelled by 6 cubic, periodic and stoichiometric cells of 150 atoms, with no surface and no hydrogen of their own. A learned potential cooled each from a melt, at 30 K/ps from 1,900 to 700 K, at no pressure. Most compositions were cooled more slowly, but those like this one then tend to crystallise. 2 more of this film's cells were dropped for beginning to crystallise. r²SCAN relaxed the cells to zero pressure, though a cube keeps a shear stress of about 1 GPa, and aged them: it put a vacancy (neutral, and +2) or a proton at each O, or a hydride beside each metal atom, relaxed, undid that and relaxed again, and kept any form that was over 0.04 eV lower with no O–O or metal–metal bond. A wider search can still find lower ones. A sputtered or ALD film isn't made so, and its structure may differ.", "known_errors": "Against PySCF's r²SCAN with all electrons in 11 small molecules, the gradients at In, Ga and Zn were on average 10 to 12% too small with the usual potentials, and 2 to 4% with semicore ones, which free the next s and p shells. With either they were about 4% too small at O, and 3% too large at H. In four cells of amorphous InGaZnO₄, semicore potentials raised In's by 10%, Ga's by 9% and Zn's by 4%. No value here is corrected for that. In five defects' cells with the usual potentials, a cutoff of 600 eV or four k-points moved an element's in r²SCAN by under 1% on average. No larger cell was tried, and no second code has repeated a film.", "lab_check": "Against seven measured couplings of Zn, Ga and O in crystalline oxides and hydroxides, r²SCAN's median miss was 20%, which misses our bar of 15%, LAK's 20% and HSE06's 18%. r²SCAN's were 20 to 26% too small at three Ga, 43% at the one Zn, and up to 17% too large at three O. With semicore potentials, which we tried afterwards, its median miss was 18%. We found none at In or H, or in a film.", "series": "Quadrupole couplings: added H atoms in amorphous In–Zn oxide (In:Zn = 1:5)", "cell": {"name": "cell 6, site 103", "atoms_with_no_defect": "In12 Zn60 O78", "side_Å": 12.22, "film's_density_g/cm³": 5.92}, "charge": "−1", "hydrogen_is": "H on metal", "atoms_within_4_Å_of_the_defect_or_described_below,_by_their_numbers_in_this_cell,_xyz_in_Å": "H 150: 0.00 0.00 0.00; Zn 71: 1.07 -0.46 1.14; Zn 20: 0.44 1.38 -0.77; O 103: -2.40 -0.02 0.23; O 111: -0.59 -2.02 -1.40; Zn 56: -1.90 -0.58 -1.70; O 136: 1.87 0.43 -1.79; O 142: -0.07 0.06 2.63; Zn 41: 1.26 -1.46 -1.89; Zn 13: -0.57 -2.78 0.43; O 93: 0.97 -2.39 1.51; O 137: -1.20 2.37 -1.38; O 127: 1.27 2.70 0.41; In 11: -2.10 0.66 2.34; O 81: 3.01 -0.64 0.94; Zn 68: -2.97 1.73 -0.51; Zn 64: 3.58 0.08 -0.81; Zn 27: 0.25 3.02 2.07; Zn 14: -0.79 -1.77 3.18; O 91: -2.03 -2.53 1.84; Zn 12: -3.28 -1.77 0.58; O 122: -1.58 0.23 -3.46", "about_this_form": ["This form is a minimum in r²SCAN, but not in HSE06. Relaxing it in HSE06 in our DFT code led to another structure, with a move of 0.5 Å. All values here, HSE06's included, are at r²SCAN's structure.", "This form came from a search for H on metal, which usually isn't the lowest at this charge: in r²SCAN a hydroxyl beside a metal–metal bond is often lower.", "The film doesn't go back once this defect is undone, so its changes include a lasting rearrangement."], "nuclei": [{"nucleus": "²H of atom 150", "is": "an H on metal", "neighbours_(and_how_many_O_each_metal_has)": "Zn at 1.63 Å (3 O), Zn at 1.64 Å (3 O); nearest O at 2.41 and 2.53 Å", "C_Q_MHz": {"r²SCAN": 0.061, "LAK": 0.062, "HSE06": 0.063}, "η": {"r²SCAN": 0.62, "LAK": 0.63, "HSE06": 0.62}}, {"nucleus": "¹⁷O of atom 142", "is": "the most changed O within 4 Å", "neighbours_(and_how_many_O_each_metal_has)": "Zn at 1.94 Å (3 O), Zn at 1.97 Å (4 O), Zn at 2.04 Å (4 O), In at 2.14 Å (5 O)", "from_the_defect_Å": 2.63, "in_the_perfect_film": "Zn at 1.94 Å (4 O), Zn at 2.00 Å (4 O), Zn at 2.10 Å (5 O), In at 2.12 Å (5 O)", "moved_from_there_Å": 0.22, "in_the_perfect_film_in_r²SCAN": {"C_Q_MHz": 2.16, "η": 0.4}, "C_Q_MHz": {"r²SCAN": -1.9, "LAK": -1.83, "HSE06": -2.01}, "η": {"r²SCAN": 0.53, "LAK": 0.48, "HSE06": 0.52}}, {"nucleus": "⁶⁷Zn of atom 71", "is": "the nearest metal to an H on metal", "neighbours": "O at 1.94, 1.96 and 1.97 Å; H at 1.63 Å; nearest metal Zn at 2.73 Å", "from_the_defect_Å": 1.63, "in_the_perfect_film": "O at 1.94, 1.96, 2.00 and 2.03 Å; nearest metal Zn at 2.91 Å", "moved_from_there_Å": 0.2, "in_the_perfect_film_in_r²SCAN": {"C_Q_MHz": 26.1, "η": 0.62}, "C_Q_MHz": {"r²SCAN": 20.0, "LAK": 20.5, "HSE06": 20.5}, "η": {"r²SCAN": 0.71, "LAK": 0.7, "HSE06": 0.72}}], "other_atoms_within_4_Å": {"columns": "the atom (and its neighbours), its distance from the defect in Å, C_Q in MHz in the perfect film in r²SCAN, the same here in r²SCAN, LAK and HSE06, and η here in r²SCAN", "rows": ["Zn 20 (3 O and 1 H, was 3 O) 1.64 51.4 -11.5 -11.8 -12.0 0.93", "O 103 (InZn3) 2.41 4.11 5.63 5.40 5.77 0.29", "O 111 (Zn4) 2.53 2.72 2.63 2.55 2.65 0.31", "Zn 56 (4 O) 2.61 14.7 19.4 19.9 19.7 0.49", "O 136 (Zn4) 2.62 2.95 2.62 2.57 2.66 0.49", "Zn 41 (4 O) 2.70 14.2 10.4 10.8 10.5 0.37", "Zn 13 (4 O) 2.87 12.4 11.7 11.9 11.9 0.60", "O 93 (InZn2, was InZn3) 2.99 -2.41 -3.02 -2.83 -3.18 0.36", "O 137 (InZn3) 3.00 1.24 -0.83 -0.83 0.86 0.94", "O 127 (Zn4) 3.01 3.69 3.33 3.20 3.41 0.54", "In 11 (5 O) 3.21 -284 -207 -206 -220 0.47", "O 81 (InZn3) 3.22 2.26 -2.19 -2.13 -2.24 0.40", "Zn 68 (4 O) 3.47 21.9 22.8 23.3 23.1 0.28", "Zn 64 (4 O, was 5 O) 3.67 9.0 -7.2 -7.3 -7.4 0.45", "Zn 27 (4 O) 3.67 30.5 30.8 31.5 31.2 0.38", "Zn 14 (4 O, was 5 O) 3.73 -15.7 -20.1 -20.4 -20.9 0.79", "O 91 (Zn4) 3.73 2.48 2.49 2.35 2.56 0.19", "Zn 12 (4 O) 3.77 30.8 34.5 35.2 34.9 0.38", "O 122 (InZn3) 3.81 -1.59 -1.64 -1.54 -1.72 0.69"]}, "run_times": ["r²SCAN ground state, with core levels and field gradients, in VASP, 2 runs (150 to 151 atoms): 506 to 516 s each on 16 vCPUs (AMD EPYC).", "LAK ground state, with core levels and field gradients, in VASP (151 atoms): 637 s on 16 vCPUs (AMD EPYC).", "HSE06 ground state, with core levels and field gradients, in VASP (151 atoms): 2,521 s on 16 vCPUs (AMD EPYC)."]}